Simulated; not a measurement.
{"compound": "Ga(C4H10NO)(tBu)2", "formula": "C12H28GaNO", "g_per_mol": 272.1, "ligands_with_charges_guessed_from_their_bond_lengths": {"C4H10NO": "CNCCC[O-], bound by 1 N and 1 O", "tBu": "C[C-](C)C, bound by 1 C"}, "crystal": "The start is a measured structure (at 153 K, Willner et al., 2008, doi:10.1039/b811792f; COD 7004763). As it's used here, it's in Pbcn and is made of molecules, with 8 C12H28GaNO in a primitive cell.", "method": "Plane-wave PAW DFT in VASP 6.6.1, at 520 eV, without spin–orbit coupling. rev-vdW-DF2 relaxed the crystal, with its cell and in its starting symmetry unless a mode at Γ proved clearly unstable, and the free molecule. r²SCAN-D4, r²SCAN+rVV10 and, in all but the dearest crystals, PBE0-D4 are single points on those structures. The compound is taken to stay this crystal and to evaporate whole: melting, other crystal forms, the loss of a ligand and decomposition weren't calculated, so a value doesn't show that it can be sublimed. Each molecule is in a cube that keeps it over 9 Å from its images, with a dipole correction. The crystal's k-mesh is 2×1×1 for its energies, in a primitive cell of 9.9×15.4×19.0 Å, and repeats over at least 10.5 Å for its relaxation. PBE0's exact exchange is cut off at 7 Å in both phases. No larger or smaller molecule was tried in the vapour. Its vibrations weren't calculated, so it has no vapour pressure, and the crystal's stability is untested.", "known_errors": ["In a check against measurements, rev-vdW-DF2 met our marks for enthalpies and temperatures, but missed our mark for changes between like compounds. They're mostly halides, carbonyls, cyclopentadienyls and β-diketonates, with no amide or alkoxide. Some vibrations, single points and gases' shapes were redone after its first scores.", "On 69 measured crystals the enthalpy's mean error was 13% in rev-vdW-DF2, 13% in r²SCAN-D4, 19% in r²SCAN+rVV10 and 11% in PBE0-D4, with biases of +8%, +3%, +17% and +3%. Part of that is the measurements', as two of one compound differ by 13% on average, in the 39 that have several. In rev-vdW-DF2 the change between 92 like pairs was off by 14 kJ/mol (81% of its mean size), with the right sign in 40 of the 53 changes of 10 kJ/mol or more.", "On 29, the kelvins at which a measured pressure is reached were off by 8%, 12%, 8% and 12%, in that order of methods, and the pressures by a mean 1.0, 1.6, 1.0 and 1.7 powers of ten. For the 16 metal-organics, hypothetical packings included, log10 of the calculated pressure over the measured one averaged +1.2, +1.9, +0.1 and +2.4, and 9 M(acac)3's entropies of sublimation were 12 to 20% too high, which r²SCAN+rVV10's high enthalpies offset.", "Hypothetical packings were off by 24% in 25 enthalpies and 15% in 6 temperatures, in rev-vdW-DF2. The worst temperature, ZrBr4's, was off by -44%.", "A second DFT program, our DFT code, repeated 44 early crystals' static energies on the same structures. It differed by a mean 1.5% in r²SCAN+rVV10, but was always lower in rev-vdW-DF2: by 4 to 7% for compounds with carbon, and by up to 18% for halides.", "In small crystals, 680 eV (six tested) or finer grids (five) moved the static energies by 0.6% at most. Another 3 Å on the least vacuum and the mesh's least repeat (eleven) moved them by up to 0.3%, or 2% in SbI3. A larger cell for the vibrations moved six crystals' entropies by up to 1.6%, and their lowest optical modes by up to 7%, but in 39 whose first cell had forces of over 0.04 eV/Å it moved the entropy by up to 6%, and in 17 of those a low mode by 10 to 58%. ", "For a random 30 early molecules of over 35 atoms, a longer search of the gas's shapes, from another seed, gained at most 0.6 kJ/mol (0.3% of the static energy). "], "spin": {"net_unpaired_electrons": "0", "about": "No other spin of the crystal's own molecule was calculated."}, "sublimation": [{"change": "Ga(C4H10NO)(tBu)2, crystal → Ga(C4H10NO)(tBu)2, gas", "static_energy_kJ_per_mol": {"rev-vdW-DF2": 120.0, "r²SCAN-D4": 112.1, "r²SCAN+rVV10": 123.7, "PBE0-D4": 108.1, "range": "15.6 kJ/mol, 13% of their mean size"}, "enthalpy_at_298_K_kJ_per_mol_guessed_as_2RT_less": {"rev-vdW-DF2": 115.1, "r²SCAN-D4": 107.1, "r²SCAN+rVV10": 118.8, "PBE0-D4": 103.1, "range": "15.7 kJ/mol, 14% of their mean size"}}], "parts_of_the_first_static_energy_kJ_per_mol": {"parting_the_rigid_molecules_in_rev-vdW-DF2": 132.1, "their_relaxing_in_the_gas_in_rev-vdW-DF2": -12.1, "the_D4_term_of_r²SCAN-D4": 59.4, "the_D4_term_of_PBE0-D4": 94.1}, "in_rev-vdW-DF2": {"mean_bonds_Å": {"measured": {"Ga–O": 1.87, "Ga–C": 2.01, "Ga–N": 2.093}, "relaxed_crystal": {"Ga–O": 1.907, "Ga–C": 2.029, "Ga–N": 2.128}, "gas": {"Ga–O": 1.87, "Ga–C": 2.022, "Ga–N": 2.171}}, "crystal": {"density_g_per_cm3": 1.248, "short_contacts_between_molecules_Å": {"O···H": 1.95, "C···H": 2.56, "H···H": 2.04}, "space_group": "Pbcn", "hall_symbol": "-P 2n 2ab", "cell_Å_and_degrees": [9.892, 19.025, 15.385, 90.0, 90.0, 90.0], "fractional_sites": "Ga 0.7294 0.3479 0.5154; O 0.8149 0.2580 0.5171; N 0.5402 0.3131 0.5654; C 0.9716 0.4067 0.5848; C 0.7762 0.4901 0.5832; C 0.7936 0.3991 0.6985; C 0.8305 0.4047 0.3514; C 0.5893 0.4303 0.3803; C 0.6588 0.3088 0.3380; C 0.7940 0.2168 0.5928; C 0.6459 0.2000 0.6113; C 0.4498 0.3713 0.5924; C 0.5615 0.2632 0.6386; C 0.8191 0.4140 0.6020; C 0.6996 0.3743 0.3896; H 0.0291 0.4425 0.6280; H 0.9983 0.4204 0.5173; H 0.0079 0.3527 0.5974; H 0.6679 0.4987 0.5965; H 0.7961 0.5057 0.5153; H 0.8334 0.5270 0.6255; H 0.8275 0.3462 0.7183; H 0.6862 0.4047 0.7167; H 0.8505 0.4374 0.7388; H 0.8151 0.4190 0.2821; H 0.9152 0.3672 0.3543; H 0.8627 0.4530 0.3852; H 0.5800 0.4469 0.3112; H 0.6118 0.4778 0.4187; H 0.4889 0.4109 0.4001; H 0.5667 0.2837 0.3638; H 0.7392 0.2686 0.3385; H 0.6378 0.3229 0.2693; H 0.8386 0.2424 0.6511; H 0.8483 0.1662 0.5849; H 0.6005 0.1749 0.5534; H 0.6420 0.1609 0.6644; H 0.3512 0.3505 0.6140; H 0.4332 0.4071 0.5375; H 0.4967 0.4010 0.6458; H 0.6116 0.2919 0.6919; H 0.4612 0.2461 0.6624; H 0.4854 0.2843 0.5196"}, "gas": {"Ga(C4H10NO)(tBu)2": {"search": "The learned potential OrbMol-v2 relaxed 24 shaken starts, with any groups turned, and no other isomer tried. DFT relaxed the shape that it has in the crystal's start, and the potential's lowest. They ended within 0.3 kJ/mol.", "ligand_atoms_at_bonding_distance": "Ga has 2 C and 1 N and 1 O", "dipole_D": 4.78, "structure_Å": "Ga 0.241 0.037 -0.126; O -0.291 -1.096 -1.515; N -1.792 0.245 0.608; C 2.668 -1.265 0.549; C 1.784 0.165 2.398; C 0.751 -2.058 1.932; C 1.577 1.494 -2.187; C 1.204 2.869 -0.128; C -0.704 2.338 -1.651; C -1.215 -2.136 -1.318; C -2.582 -1.646 -0.825; C -1.912 0.931 1.908; C -2.558 -1.029 0.570; C 1.397 -0.825 1.292; C 0.597 1.802 -1.044; H 3.208 -0.408 0.112; H 2.443 -1.970 -0.268; H 3.366 -1.770 1.248; H 2.481 -0.317 3.114; H 0.913 0.508 2.981; H 2.290 1.058 2.000; H 0.476 -2.819 1.186; H -0.153 -1.806 2.512; H 1.461 -2.534 2.641; H 1.770 2.409 -2.785; H 1.179 0.723 -2.864; H 2.551 1.141 -1.809; H 0.548 3.117 0.724; H 1.377 3.809 -0.691; H 2.177 2.554 0.282; H -1.201 1.583 -2.284; H -0.500 3.222 -2.290; H -1.419 2.680 -0.878; H -0.841 -2.903 -0.599; H -1.363 -2.662 -2.282; H -2.984 -0.913 -1.549; H -3.287 -2.496 -0.805; H -2.967 1.117 2.174; H -1.373 1.888 1.871; H -1.459 0.305 2.688; H -2.083 -1.720 1.287; H -3.588 -0.839 0.930; H -2.177 0.858 -0.122"}}}, "run_times": ["r²SCAN single point on a molecule, to choose its spin, in VASP (43 atoms): 70 s on 16 vCPUs (Intel Xeon).", "rev-vdW-DF2 relaxation of a crystal and its cell in VASP (344 atoms): 1,763 s on 32 vCPUs (AMD EPYC).", "single points on a crystal, up to r²SCAN+rVV10, in VASP (344 atoms): 1,562 s on 32 vCPUs (Intel Xeon).", "single points on a crystal, up to PBE0, in VASP (344 atoms): 4,622 s on 32 vCPUs (Intel Xeon).", "rev-vdW-DF2 single point on a molecule in its crystal's shape, in VASP (43 atoms): 107 s on 16 vCPUs (AMD EPYC).", "a search of a molecule's shapes, with the learned potential OrbMol-v2 (43 atoms): 115 s on 8 vCPUs (AMD EPYC).", "rev-vdW-DF2 relaxation of a molecule in VASP, 2 runs (43 atoms): 381 to 1,356 s each on 16 vCPUs (AMD EPYC, Intel Xeon).", "single points on a molecule, up to r²SCAN+rVV10, in VASP (43 atoms): 303 s on 16 vCPUs (AMD EPYC).", "single points on a molecule, up to PBE0, in VASP (43 atoms): 330 s on 16 vCPUs (Intel Xeon)."]}